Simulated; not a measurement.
{"property": "XPS core-level shifts at a defect", "host": "bulk hexagonal BN", "formula": "BN", "space_group": "P6_3/mmc", "defect": "Mg on a site of B next to an interstitial H", "symbol": "Mg_B–H_i(0)", "charge": 0, "series": ["Core-level shifts of Mg in bulk hexagonal BN", "Core-level shifts of the host's atoms around a guest on a site of B next to an interstitial H in bulk hexagonal BN"], "method": "Every value is calculated by DFT, and not measured, in the plane-wave PAW program VASP 6.6.1. The cell has 168 sites, on the measured lattice (Wyckoff, Crystal Structures, volume 1, 1963), with one mean-value k-point, a cutoff of 410 eV and the PAW files B_GW, H, Mg_GW and N. The start is the lowest state of this charge in an earlier search of many sites, shapes and spins, in r²SCAN and HSE06. Its relaxation is in the meta-GGA r²SCAN, as a closed shell. That state's bonds, charges and core levels are used to choose at most three atoms, within 5.5 Å of the defect. On that structure, r²SCAN, the screened hybrid HSE06 and the GGA PBEsol give each one's binding energy as the difference of two total energies (ΔSCF), without and with a whole core hole. Its electron leaves the cell, the valence electrons relax, and the atoms and the other core electrons are held. The hole has no spin, and there is no spin–orbit coupling. Such an energy holds a constant of the PAW file, so only its shift is given, from a reference in the same supercell. Our own code aligns each cell with the perfect one by its far atoms' core levels, and takes out the potential of a charged defect's images, as Kumagai and Oba's point charges (Phys. Rev. B 89, 195205) in the crystal's calculated static permittivity. Bader charges are from critic2, with the smooth valence density summed in the whole density's basins, so they can differ from all-electron ones. The warm-ups start from neutral atoms' density, which in a charged cell draws a harmless warning from VASP's mixer (BRMIX).", "definitions": "A positive shift is to a higher binding energy. It's that between two peaks of one sample, with one Fermi level, in the limit of few defects. A defect that moves the Fermi level also moves all the peaks together, which isn't counted. A charged defect's own potential is counted, with no screening by free carriers or by a nearby defect of the other sign. The initial-state part is from the Kohn–Sham core level in the ground state, and the screening part is the rest, which is negative where the electrons screen the hole better than at the reference. The final state is the one that an SCF with a closed shell reached, and there are no satellites, widths or intensities. Few atoms lie beside a dilute defect, so a shift doesn't show that its peak could be seen. A small v is a vacancy.", "lab_check": "This method missed its lab check, whose mark was a mean miss of 25%. On 36 shifts of a host's atom with one or two known bonds changed, r²SCAN's mean miss was 0.63 eV, or 56% of the measured shifts' mean size (59% in HSE06 and 52% in PBEsol). Of the 34 that were measured at 0.3 eV or more, it gave 33 the right sign and 1 almost no shift, but it gave the smaller shift of Si–H in silicon the wrong sign. All are lines of O, C, Si, Ge or As, so no metal's line was checked, and none was measured at a lone defect in a bulk crystal. They are of the same bond at a surface, at an interface or in a film, where its strain, screening and charge differ. Our shift was too large in 13 of the 14 where our defect was charged (mostly O–H), and too small in 15 of the 22 where it was neutral. On 6 shifts between two forms of a guest, mostly in heavily doped or implanted samples, r²SCAN's mean miss was 2.55 eV (89%), with every sign right. Most of that miss is from two shifts in SiO₂ between forms of opposite charge, which it made about 2.5 times too large.", "known_error": "In our tests in r²SCAN, a cell about twice as large moved 35 shifts at 16 charged defects by a mean 0.02 eV (1.5% of their mean size) and at most 0.08, and 12 shifts at 6 neutral ones by a mean 0.04 eV (6%) and at most 0.15, at a deep defect in silicon. A cutoff of 600 eV with harder PAW files for the light elements moved 20 shifts by a mean 0.01 eV (0.7%). Like atoms' core levels in the perfect cells differ by up to 0.04 eV, and mostly by under 0.01, so a shift of under 0.1 eV means little. Searching 61 defects again, with three times the random moves, found a lower state at 7 of their 183 stable charges (4%).", "notes": ["H has no core level.", "In our test on one pair of gas molecules, the frozen core of this PAW file for Mg made the Mg 2p shift 13% larger than all-electron ΔSCF's in PySCF."], "lines": [{"line": "Mg 2p", "atom": "Mg1", "which": "the defect's own Mg", "neighbours_in_r²SCAN": "4 N at 1.91 to 2.16 Å and 1 H at 2.00 Å", "Bader_charge_in_r²SCAN_e": 1.62, "against": "the line of Mg_B(-1) in the same crystal", "shift_eV": {"r²SCAN": 2.46, "HSE06": 2.48, "PBEsol": 2.36}, "agreement_between_methods": "The three methods agree on the sign. They span 0.12 eV, or 5% of their mean size.", "parts_in_r²SCAN_eV": {"initial_state": 2.42, "screening": 0.04}, "alignment_and_images_included_in_r²SCAN_eV": 0.71, "reference_sites_in_r²SCAN": [{"neighbours": "4 N at 1.88 to 2.23 Å", "Bader_charge_e": 1.6}]}, {"line": "N 1s", "atom": "N3", "which": "an N that is bonded to H, and is on or near a site of its own, 1.0 Å from the nearest part of the defect", "neighbours_in_r²SCAN": "1 H at 1.02 Å, 2 B at 1.45 Å and 1 Mg at 2.10 Å", "Bader_charge_in_r²SCAN_e": -2.02, "against": "the line of N in the perfect crystal", "shift_eV": {"r²SCAN": 0.46, "HSE06": 0.45, "PBEsol": 0.38}, "agreement_between_methods": "The three methods agree on the sign. They span 0.08 eV, or 19% of their mean size.", "parts_in_r²SCAN_eV": {"initial_state": 0.34, "screening": 0.12}, "alignment_and_images_included_in_r²SCAN_eV": 0.07, "reference_sites_in_r²SCAN": [{"neighbours": "3 B at 1.45 Å", "Bader_charge_e": -2.22}]}, {"line": "N 1s", "atom": "N4", "which": "of the N at and around the defect, the one with the largest initial-state shift, which is on or near a site of its own, 1.6 Å from the nearest part of the defect", "neighbours_in_r²SCAN": "2 B at 1.39 to 1.40 Å and 1 Mg at 1.91 Å", "Bader_charge_in_r²SCAN_e": -2.2, "against": "the line of N in the perfect crystal", "shift_eV": {"r²SCAN": -2.23, "HSE06": -2.26, "PBEsol": -2.13}, "agreement_between_methods": "The three methods agree on the sign. They span 0.13 eV, or 6% of their mean size.", "parts_in_r²SCAN_eV": {"initial_state": -2.15, "screening": -0.08}, "alignment_and_images_included_in_r²SCAN_eV": 0.07, "reference_sites_in_r²SCAN": [{"neighbours": "3 B at 1.45 Å", "Bader_charge_e": -2.22}]}], "structure_in_r²SCAN": {"shape": "One Mg lies between the sites, with 4 N at 1.91 to 2.16 Å and 1 H at 2.00 Å. One H lies between the sites, with 1 N at 1.02 Å. A 3-fold site of B is empty, 1.19 Å from the Mg and 0.96 Å from the H. Those two atoms are 2.00 Å apart.", "largest_force_eV_per_Å": 0.03, "triplet_above_the_closed_shell_at_this_structure_and_k_point_eV": 4.41, "nearest_and_most_shifted_atoms": {"columns": "atom, x, y and z (Å from the defect's middle), Bader charge (e), and initial-state shift (eV; B 1s, Mg 2p and N 1s) from its own site in the perfect crystal, or for one of the defect's own atoms from its reference", "rows": ["Mg1 0.135 0.083 1.039 +1.62 +2.42", "H2 -0.342 -0.187 -0.888 +0.50 –", "N3 -1.142 -0.654 -0.449 -2.02 +0.34", "N4 1.580 -0.686 0.046 -2.20 -2.15", "N5 0.193 1.705 0.023 -2.20 -2.14", "B6 -2.342 0.141 -0.316 +2.22 +0.13", "B7 -1.049 -2.091 -0.315 +2.22 +0.13", "N8 0.199 0.102 3.194 -2.27 +1.21", "B9 2.739 0.090 -0.082 +2.22 -0.86", "B10 1.529 -2.057 -0.163 +2.21 -0.80", "B11 1.448 2.322 -0.090 +2.21 -0.85", "B12 -1.022 2.350 -0.169 +2.21 -0.79", "B13 -1.075 -0.634 3.289 +2.20 +0.73", "N14 0.199 0.098 -3.482 -2.22 +0.04", "B15 0.201 1.578 3.286 +2.21 +0.67", "B16 1.479 -0.636 3.282 +2.21 +0.66"]}, "references": {"Mg_B(-1)": "One Mg lies between the sites, with 4 N at 1.88 to 2.23 Å. A 3-fold site of B is empty, 1.11 Å from the Mg."}, "primitive_cell_Å": ["2.5040 0.0000 0.0000", "-1.2520 2.1685 0.0000", "0.0000 0.0000 6.6610"], "supercell_matrix": [[-2, 3, -1], [-2, 3, 1], [5, 3, -1]], "nearest_image_Å": 12.8}, "run_times": ["r²SCAN relaxation in VASP, with core levels and a triplet's single point, 2 runs (168 to 169 atoms): 530 to 1,703 s each on 16 vCPUs (AMD EPYC).", "r²SCAN relaxation of the perfect cell in VASP, with core levels (168 atoms): 107 s on 16 vCPUs (AMD EPYC).", "r²SCAN single point in VASP, and its Bader charges in critic2, 3 runs (168 to 169 atoms): 129 to 213 s each on 16 vCPUs (AMD EPYC).", "r²SCAN single points without a core hole and with each, in VASP, from a semilocal warm-up, 3 runs (168 to 169 atoms): 430 to 639 s each on 16 vCPUs (AMD EPYC).", "HSE06 single point without a core hole, in VASP, from a semilocal warm-up, 3 runs (168 to 169 atoms): 354 to 569 s each on 16 vCPUs (AMD EPYC, Intel Xeon).", "HSE06 single point with a core hole, in VASP, from a semilocal warm-up, 5 runs (168 to 169 atoms): 448 to 606 s each on 16 vCPUs (AMD EPYC).", "PBEsol single points without a core hole and with each, in VASP, from a semilocal warm-up, 3 runs (168 to 169 atoms): 134 to 313 s each on 16 vCPUs (AMD EPYC).", "PBEsol single point without a core hole, in VASP, from a semilocal warm-up (168 atoms): 57 s on 16 vCPUs (AMD EPYC)."]}